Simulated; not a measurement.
{"material": "amorphous As₂₂Te₆₆Se₁₂", "family": "selector and phase-change alloys", "design": {"base": "Te", "second": "As", "second_percent": 22, "third": "Se", "third_percent": 12, "fourth": null, "fourth_percent": 0}, "nominal_atomic_percent": {"As": 22.0, "Se": 12.0, "Te": 66.0}, "method": "One cell of this glass, which learned potentials quenched from the melt and DFT then relaxed. One cell's values scatter about the glass's. The melts were cooled under a load, which was chosen to bring six trial glasses near their measured densities. So fast a quench leaves more disorder than a real glass has, and the composition may really crystallise or unmix. VASP then calculated the cells in r²SCAN+rVV10 at one k-point, without spin. A learned potential proposes how the ions follow a strain or a field, and directions in which it slides are pinned. That can leave one cell's modulus a fifth too high. The moduli are Voigt's averages, an upper bound. Neighbours are counted within 0.4 Å of the sum of their covalent radii but not across four-membered rings, and their means are over the atoms. The mean bond length averages each kind of bond's median. The formation energy is from the elements' crystals and molecules, with no correction. The electrons' responses are plain r²SCAN's. The spectrum is of independent electrons on a finer mesh, with the empty bands raised by HSE06's shift. Tauc's line is fitted where α is 100,000 to 400,000 per cm. The index is at 1550 nm, from that spectrum alone. The index leaves out the defects' absorption, below the Tauc gap or under 0.25 eV in r²SCAN. A nearly gapless cell's index can be a fifth from the others'.", "check_against_measurements": {"summary": "Against measurements on chalcogenide films and glasses, this method's mean error, and its root-mean-square error in a change, were: density 3% low and 4% (32 cases, and 1 with no value); Young's modulus 14% low and 20% (32 cases); index 7% high and 11% (18 cases); dielectric constant κ 4% high and 24% (8 cases, and 2 with no value); Tauc gap 22% low and 29% (27 cases). Over amorphous materials of all sorts, they were 1% high and 2% for 50 bond lengths, and 1% high and 13% for 53 coordination numbers. Between like materials the Tauc gap did no better than predicting no change. There were too few cases to judge dielectric constant κ. No formation energy or thermal conductivity was compared.", "properties": {"density": {"bar": "met", "least_change_taken_as_resolved": "10%"}, "Young's modulus": {"bar": "missed, with an error in a change of 20%, against a bar of 13% and 44% for predicting no change", "least_change_taken_as_resolved": "22%"}, "refractive index": {"bar": "missed, with an error in a change of 11%, against a bar of 3.5% and 22% for predicting no change", "least_change_taken_as_resolved": "13%"}, "mean bond length": {"bar": "missed, with an error in a change of 2.7% among films, against a bar of 2% and 22% for predicting no change", "least_change_taken_as_resolved": "4%"}, "mean coordination number": {"bar": "missed, with an error in a change of 13% (15% among films), against a bar of 10% and 69% for predicting no change", "least_change_taken_as_resolved": "17%"}}, "failed": {"Tauc gap, between like materials": "an error in a change of 29%, against a bar of 9% and 24% for predicting no change"}}, "atoms_in_the_cell": {"As": 22, "Se": 12, "Te": 66}, "density_g_per_cm3": 5.41, "youngs_modulus_gpa": 18.445, "mean_coordination": 2.3, "mean_bond_length_angstrom": 2.686, "formation_energy_ev_per_atom": 0.095, "refractive_index": 4.523, "tauc_gap_ev": 0.605, "bulk_modulus_gpa": 14.562, "shear_modulus_gpa": 7.155, "hse06_gap_between_levels_at_gamma_ev": 1.009, "failures": ["It gave no response to a field. Its ε∞ was very uneven or far too large, as a level in the gap can make it, and is left out."], "structure_from_the_learned_potential": {"cubic_cell_side_angstrom": 14.818, "positions_angstrom": {"As": [[9.217, 0.478, 8.272], [5.792, 14.771, 14.438], [5.204, 2.277, 3.004], [10.959, 6.862, 10.244], [11.282, 12.302, 14.713], [10.825, 11.067, 8.857], [13.355, 0.001, 0.219], [3.809, 11.581, 13.831], [3.613, 2.912, 5.864], [0.843, 13.563, 12.49], [6.387, 14.311, 6.346], [4.788, 3.441, 13.947], [8.463, 9.691, 3.663], [1.457, 9.208, 14.231], [11.394, 1.356, 0.935], [1.715, 5.525, 13.425], [0.098, 1.358, 10.267], [1.096, 7.1, 7.028], [14.622, 4.561, 8.758], [9.509, 8.365, 11.551], [3.757, 9.555, 7.8], [11.514, 9.659, 12.164]], "Se": [[7.207, 1.326, 2.152], [13.828, 14.143, 10.973], [13.569, 5.942, 4.163], [4.936, 13.321, 12.572], [10.911, 2.559, 13.694], [2.528, 0.944, 4.789], [12.536, 9.822, 9.989], [5.894, 2.42, 5.421], [1.984, 5.46, 9.018], [13.72, 6.647, 7.944], [1.424, 9.144, 8.292], [8.291, 6.003, 14.145]], "Te": [[11.885, 2.251, 5.008], [3.924, 13.434, 5.969], [11.689, 10.117, 6.484], [13.158, 7.005, 11.752], [9.6, 14.259, 0.484], [6.56, 1.851, 12.781], [11.223, 3.404, 7.453], [5.797, 4.741, 2.303], [11.685, 5.017, 14.517], [2.303, 0.758, 11.542], [13.739, 4.346, 11.284], [9.909, 11.801, 3.13], [13.686, 11.651, 3.109], [6.311, 13.445, 3.722], [11.375, 8.023, 3.163], [7.392, 5.378, 11.793], [8.687, 9.564, 9.412], [5.458, 0.651, 9.095], [9.883, 4.528, 10.899], [14.268, 11.759, 7.321], [6.136, 10.76, 4.569], [0.736, 0.948, 7.673], [2.385, 12.958, 0.748], [13.762, 3.957, 1.291], [5.474, 5.908, 7.08], [11.0, 12.336, 12.096], [9.099, 8.894, 6.081], [5.08, 7.727, 9.166], [7.566, 2.461, 8.814], [14.317, 10.764, 13.477], [9.587, 0.744, 4.556], [0.261, 7.457, 0.927], [7.56, 11.722, 13.434], [10.457, 13.082, 5.569], [2.859, 10.642, 2.335], [3.389, 4.187, 11.852], [3.48, 6.648, 0.325], [3.576, 1.282, 0.185], [1.552, 11.217, 11.4], [1.231, 2.666, 3.186], [9.853, 0.282, 12.248], [11.231, 0.899, 9.906], [14.815, 4.002, 5.332], [4.808, 8.051, 12.958], [7.134, 11.956, 7.402], [14.764, 8.256, 4.633], [3.663, 2.789, 8.514], [3.18, 8.087, 4.372], [2.691, 13.507, 8.529], [5.826, 11.069, 0.798], [5.948, 7.537, 4.903], [8.452, 5.047, 4.74], [0.021, 2.087, 14.384], [13.328, 14.282, 6.632], [10.332, 5.935, 6.508], [2.8, 5.503, 3.237], [6.785, 8.19, 0.241], [4.233, 11.289, 9.758], [12.385, 8.325, 0.613], [8.036, 13.41, 9.692], [1.042, 11.389, 4.783], [8.057, 3.604, 0.899], [9.977, 5.486, 2.351], [9.485, 10.332, 0.147], [1.813, 7.708, 11.926], [13.77, 14.433, 2.823]]}}, "structure_relaxed_by_dft": {"cubic_cell_side_angstrom": 15.01, "positions_angstrom": {"As": [[9.27, 0.59, 8.397], [5.621, 14.808, 14.755], [5.14, 2.174, 3.009], [11.19, 6.93, 10.63], [11.366, 12.405, 14.908], [11.207, 11.137, 9.076], [13.513, 15.008, 0.283], [3.792, 11.674, 14.011], [3.534, 3.088, 5.876], [0.655, 14.148, 12.766], [6.468, 14.401, 6.374], [4.383, 3.31, 14.359], [8.658, 9.733, 3.843], [1.483, 9.317, 14.602], [11.442, 1.329, 0.767], [1.744, 5.856, 13.508], [0.002, 1.534, 10.276], [1.135, 7.203, 6.855], [0.363, 4.778, 9.078], [9.842, 8.573, 11.879], [3.851, 9.844, 7.587], [11.968, 9.799, 12.414]], "Se": [[7.165, 1.182, 2.29], [13.848, 14.628, 11.198], [13.703, 5.944, 4.286], [4.888, 13.444, 12.788], [11.107, 2.223, 13.509], [2.466, 1.085, 4.804], [12.914, 9.854, 10.2], [5.827, 2.693, 5.294], [2.322, 6.054, 9.755], [14.181, 6.688, 8.194], [1.603, 9.191, 8.187], [8.21, 5.919, 14.544]], "Te": [[12.12, 2.143, 4.901], [3.947, 13.608, 6.089], [11.885, 10.116, 6.678], [13.19, 6.782, 12.442], [9.692, 14.367, 0.485], [6.264, 1.945, 13.264], [11.534, 3.237, 7.392], [5.589, 4.496, 1.654], [11.704, 5.013, 14.229], [2.153, 1.025, 11.691], [14.046, 4.19, 11.264], [10.136, 11.812, 3.293], [14.006, 11.849, 3.107], [6.587, 13.46, 3.83], [11.49, 8.046, 3.269], [7.459, 5.497, 12.147], [9.053, 9.696, 9.683], [5.506, 0.667, 9.203], [9.883, 4.659, 11.102], [14.533, 11.945, 7.404], [6.339, 10.798, 4.676], [0.705, 1.006, 7.729], [2.428, 13.017, 0.835], [13.596, 4.15, 1.059], [5.525, 5.99, 6.984], [11.321, 12.459, 12.262], [9.345, 8.883, 6.258], [5.591, 8.152, 8.685], [7.606, 2.533, 9.016], [14.599, 11.089, 13.95], [9.868, 0.563, 4.532], [0.072, 7.698, 1.081], [7.603, 11.925, 13.655], [10.752, 13.142, 5.669], [3.103, 10.696, 2.399], [3.329, 4.688, 11.703], [3.572, 6.92, 0.1], [3.341, 0.973, 0.355], [1.346, 11.729, 11.876], [1.055, 2.647, 3.184], [9.859, 0.139, 12.435], [11.181, 1.116, 10.12], [14.97, 4.008, 5.393], [5.127, 8.329, 13.142], [7.371, 12.162, 7.451], [15.007, 8.201, 4.674], [3.701, 2.743, 8.477], [3.556, 7.977, 4.084], [2.852, 13.599, 8.656], [5.809, 11.314, 0.884], [6.237, 7.073, 4.526], [8.776, 5.02, 4.848], [14.876, 2.183, 14.612], [13.567, 14.464, 6.698], [10.619, 5.821, 6.69], [2.737, 5.489, 2.936], [6.662, 8.56, 0.417], [4.201, 11.303, 9.733], [12.436, 8.662, 0.749], [8.043, 13.676, 9.777], [0.99, 11.535, 4.946], [8.16, 3.484, 0.922], [10.018, 5.666, 2.407], [9.56, 10.489, 0.104], [1.448, 8.107, 12.17], [14.206, 14.692, 2.83]]}}, "run_times": ["melt and quench on a learned NEP in LAMMPS, and an anneal on PET-MAD-S 1.6, 6 runs (100 atoms): 614 to 1,063 s each on 4 vCPUs (AMD EPYC, Intel Xeon).", "r²SCAN+rVV10 relaxation in VASP, 6 runs (100 atoms): 1,153 to 2,859 s each on 16 vCPUs (AMD EPYC, Intel Xeon).", "r²SCAN response to a field in VASP, with no result, 3 runs: 90 to 26,843 s each on 16 vCPUs (AMD EPYC).", "r²SCAN+rVV10 elastic constants in VASP, 6 runs (100 atoms): 950 to 1,556 s each on 16 vCPUs (Intel Xeon).", "HSE06 levels in VASP, 4 runs (100 atoms): 170 to 393 s each on 16 vCPUs (AMD EPYC, Intel Xeon).", "r²SCAN optical spectrum in VASP, 4 runs (100 atoms): 504 to 924 s each on 16 vCPUs (AMD EPYC, Intel Xeon).", "r²SCAN response to a field in VASP (100 atoms): 2,109 s on 16 vCPUs (Intel Xeon).", "r²SCAN+rVV10 force constants in VASP (100 atoms): 930 s on 16 vCPUs (AMD EPYC)."]}